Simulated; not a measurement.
{"formula": "GaAs", "crystal": "GaAs", "space_group": "F-43m", "property": "how much a point defect lowers the lattice thermal conductivity", "of": {"defect": "Cr on Ga's site", "site": "4a (0, 0, 0)", "charge": -1, "unpaired_electrons": 4, "guest's_distance_from_that_site_in_r²SCAN_Å": 0.05, "masses_amu": {"Cr": 52.0, "Ga": 69.7}, "1e20_per_cm3_as_percent_of_the_atoms": 0.23}, "series": ["Defects on Ga's site in GaAs, at a charge of −1, as scatterers of heat", "Cr on Ga's site in GaAs, at each charge, as a scatterer of heat", "Cr on Ga's site in different crystals, at a charge of −1, as a scatterer of heat"], "method": {"programs": "VASP 6.6.1 for the forces, phono3py 4.13 for three-phonon scattering and the Boltzmann equation, FourPhonon 1.3 for four-phonon scattering, and our own scripts for the sum over the three lowest branches, isotope scattering (by Tamura's formula), relaxations, force constants and T-matrix", "steps": ["The defect's spin and starting structure were taken from a separate search of ours in VASP, among several structures. By that search's energies in r²SCAN, set against HSE06's band edges, this is its stable charge for Fermi levels from 0.81 to 1.36 eV above the valence-band top, in a gap of 1.36 eV.", "It was relaxed in r²SCAN in supercells of 64 and 216 sites, and from r²SCAN's structure in HSE06 and in PBEsol in 64, each at that method's own lattice constants, in a uniform background charge, with its spin held. Since one k-point can distort a defect in the small supercell, r²SCAN relaxed it there with 4 symmetric ones, and the force that one alone then leaves was taken out of the other two methods' relaxations. Its distances and stretching constants are given for the large supercell in r²SCAN, and for the small one in the other two. ", "In each of those, force constants were calculated for the guest and its first neighbours, and for any far-moved or spin-bearing atoms and their neighbours, by moves of ±0.02 Å, with symmetry used for equivalent atoms. In r²SCAN's small supercell that was done for the nearest 17 atoms, out to about the second neighbours, and every method takes the outer ones' part from there. HSE06 and PBEsol take the change from the small supercell to the large one from r²SCAN. Further out, to about 11 Å, the change in the force constants comes from the defect's strain and the pure crystal's third-order constants.", "Each phonon's rate of scattering is the T-matrix's, which holds to all orders for one defect in an endless crystal (after Mingo and others, 2010). It's averaged over the defect's orientations, multiplied by the concentration, and added to the phonon's other rates. A rate that is given for a frequency is a weighted mean over the phonons within about 12% of it, each scaled to it as the fourth power (or within about 20% and as the square, for the pure crystal's). So near a sharp resonance it can be far from the rate at that very frequency. Mass and bonds interfere, so their separate parts don't add up to the whole. A resonance here is a frequency at which one scattering channel's phase shift rises through an odd multiple of π/2, where that channel scatters as strongly as it can. It may be sharp or very broad, and is counted only if the shift goes on by at least 0.1π before it falls back. The shifts are found with the crystal's spectrum smoothed over about 0.2% of its highest frequency, so a resonance that needs a sharper feature of that spectrum, such as a flat band's edge, isn't counted. In 200 tests on coarser grids of frequencies and wavevectors, 96% gave the same result within 3%. In the others the lowest resonance moved by up to 60%, or was found on only one grid.", "The pure crystal was relaxed in each method, at 0 K and with no thermal expansion. HSE06's was relaxed in r²SCAN with the hybrid's change in the forces and stress added, as found in a supercell of 64 atoms.", "Its harmonic force constants come from moving each atom by ±0.02 Å, in r²SCAN in a supercell of 216 atoms. HSE06's and PBEsol's are those, plus the method's own difference from r²SCAN in 64 atoms. Each supercell has one k-point, away from Γ, and a cutoff of 420 eV. The host's Ga has its d shell in the PAW core. The dipoles' long-range part has VASP's Born charges in PBEsol, and the electronic permittivity in r²SCAN from our DFT code. It's multiplied by 1.01 in HSE06 and 0.88 in PBEsol, as fitted to their distant force constants.", "Its third- and fourth-order constants were fitted to the forces in small, randomly shaken supercells, in r²SCAN and in PBEsol. HSE06 has no fit of its own. It takes r²SCAN's, with the third order multiplied by 1.03, the ratio of the two methods' cubic forces in one shaken supercell.", "The conductivity is the lattice's alone, with three-phonon, four-phonon and natural isotope scattering, and is a mean over directions unless one is named. Relaxation times were summed over a mesh of 29,791 wavevectors, except in the three lowest branches, which our own script summed over 6,000 distinct ones that crowd towards Γ. There the three- and four-phonon rates are interpolated, with the three-phonon ones near Γ calculated on meshes two and four times as fine. For longer waves than were calculated, both are taken to fall as the square of the frequency. What the full solution of the Boltzmann equation adds to the relaxation times' result was taken from a mesh of 9,261 wavevectors, and the tunnelling between branches was added."], "known_error": "This method missed our pass mark against measurements at 300 K. For 11 impurities that give few free carriers, r²SCAN's added thermal resistivity is typically off by a factor of 1.6, either way, where the mark was 1.5. The worst three are off by 2.5 to 3, and the conductivity itself typically by 22%. Of 21 pairs of their samples that differ clearly, 15 are in the right order. A twelfth impurity gave no result. It's much worse for dopants that give free carriers. For five in Si, 3C-SiC and GaN, the measured added resistivity is typically four times r²SCAN's, and can be far more, probably because the carriers' own scattering is left out. So these values aren't those of a crystal with that many free carriers. The change in the force constants is cut off beyond the nearest atoms, in every method alike. Against r²SCAN's own forces for a frozen sound wave, on ten dopants, that put the bonds' part of the scattering off by about 10% in the middle of the acoustic band, and by a typical factor of 1.5 (2.7 at worst) at the lowest frequencies tested, either way. Against published calculations of 12 defects, r²SCAN's added resistivity is within 40% for nine. For three shallow dopants it's about two to four times smaller than theirs, which we haven't explained."}, "results": {"r²SCAN": {"mean_conductivity_at_300_K_without_free_carriers_W_per_m_K": {"pure": 43.2, "1e17 per cm³": 42.7, "1e18 per cm³": 40.0, "1e19 per cm³": 31.0, "1e20 per cm³": 17.0, "1e21 per cm³": 6.01}, "defects_per_cm3_that_lower_it_by": {"a tenth": 1.6e+18, "half": 4.8e+19}, "with_1e20_defects_per_cm3": {"fall_at_300_K_percent": 61, "added_thermal_resistivity_at_300_K_m_K_per_kW": 36, "conductivity_at_300_K_with_part_of_the_scattering_W_per_m_K": {"the change of mass alone": 41.8, "the change of the bonds alone": 16.9}, "other_conductivities_W_per_m_K": {"at 200 K": {"pure": 70.5, "with_defects": 22.4}, "at 400 K": {"pure": 30.7, "with_defects": 13.7}, "at 600 K": {"pure": 19.0, "with_defects": 9.92}, "with boundaries that limit free paths to 20 nm, at 300 K": {"pure": 7.19, "with_defects": 5.45}, "with boundaries that limit free paths to 100 nm, at 300 K": {"pure": 16.6, "with_defects": 9.49}, "with boundaries that limit free paths to 1000 nm, at 300 K": {"pure": 31.2, "with_defects": 12.7}}, "below_which_half_of_the_heat_is_carried_by_relaxation_times_at_300_K": {"frequency_THz": {"pure": 1.8}, "free_path_nm": {"pure": 190}}, "mean_scattering_rates_of_phonons_at_300_K_per_ns": {"0.5 THz": {"by_the_defects": 2.2, "by_their_mass_alone": 0.00071, "by_their_bonds_alone": 2.2, "in_the_pure_crystal": 2.2}, "1 THz": {"by_the_defects": 280, "by_their_mass_alone": 0.013, "by_their_bonds_alone": 280, "in_the_pure_crystal": 4.8}, "1.5 THz": {"by_the_defects": 130, "by_their_mass_alone": 0.1, "by_their_bonds_alone": 130, "in_the_pure_crystal": 9.0}, "2 THz": {"by_the_defects": 79, "by_their_mass_alone": 0.73, "by_their_bonds_alone": 84, "in_the_pure_crystal": 30}, "3 THz": {"by_the_defects": 51, "by_their_mass_alone": 3.5, "by_their_bonds_alone": 52, "in_the_pure_crystal": 49}, "4 THz": {"by_the_defects": 8.3, "by_their_mass_alone": 0.55, "by_their_bonds_alone": 8.2, "in_the_pure_crystal": 85}}}, "lowest_resonance": {"frequency_THz": 0.99}, "the_guest's_neighbours": [{"to": "3 As", "distance_Å": 2.47, "stretching_constant_eV_per_Å2": 6.1}, {"to": "1 As", "distance_Å": 2.48, "stretching_constant_eV_per_Å2": 5.7}], "Ga's_neighbours_in_the_pure_crystal": [{"to": "4 As", "distance_Å": 2.46, "stretching_constant_eV_per_Å2": 5.9}], "principal_stiffnesses_against_moving_that_atom_alone_eV_per_Å2": {"Cr": [8.1, 9.4, 9.6], "Ga in the pure crystal": [9.6, 9.6, 9.6]}}, "HSE06": {"mean_conductivity_at_300_K_without_free_carriers_W_per_m_K": {"pure": 46.9, "1e17 per cm³": 46.6, "1e18 per cm³": 44.2, "1e19 per cm³": 34.7, "1e20 per cm³": 19.4, "1e21 per cm³": 7.33}, "defects_per_cm3_that_lower_it_by": {"a tenth": 2e+18, "half": 5.5e+19}, "with_1e20_defects_per_cm3": {"fall_at_300_K_percent": 59, "added_thermal_resistivity_at_300_K_m_K_per_kW": 30, "conductivity_at_300_K_with_part_of_the_scattering_W_per_m_K": {"the change of mass alone": 45.4, "the change of the bonds alone": 19.3}, "other_conductivities_W_per_m_K": {"at 200 K": {"pure": 76.5, "with_defects": 25.9}, "at 400 K": {"pure": 33.4, "with_defects": 15.6}, "at 600 K": {"pure": 20.8, "with_defects": 11.2}, "with boundaries that limit free paths to 20 nm, at 300 K": {"pure": 7.42, "with_defects": 5.71}, "with boundaries that limit free paths to 100 nm, at 300 K": {"pure": 17.3, "with_defects": 10.2}, "with boundaries that limit free paths to 1000 nm, at 300 K": {"pure": 33.3, "with_defects": 14.1}}, "below_which_half_of_the_heat_is_carried_by_relaxation_times_at_300_K": {"frequency_THz": {"pure": 1.8}, "free_path_nm": {"pure": 220}}, "mean_scattering_rates_of_phonons_at_300_K_per_ns": {"0.5 THz": {"by_the_defects": 0.87, "by_their_mass_alone": 0.00067, "by_their_bonds_alone": 0.87, "in_the_pure_crystal": 1.9}, "1 THz": {"by_the_defects": 89, "by_their_mass_alone": 0.013, "by_their_bonds_alone": 92, "in_the_pure_crystal": 4.4}, "1.5 THz": {"by_the_defects": 93, "by_their_mass_alone": 0.091, "by_their_bonds_alone": 97, "in_the_pure_crystal": 7.9}, "2 THz": {"by_the_defects": 88, "by_their_mass_alone": 0.66, "by_their_bonds_alone": 88, "in_the_pure_crystal": 27}, "3 THz": {"by_the_defects": 46, "by_their_mass_alone": 3.6, "by_their_bonds_alone": 47, "in_the_pure_crystal": 50}, "4 THz": {"by_the_defects": 7.2, "by_their_mass_alone": 0.54, "by_their_bonds_alone": 6.9, "in_the_pure_crystal": 70}}}, "lowest_resonance": {"frequency_THz": 1.2}, "the_guest's_neighbours": [{"to": "4 As", "distance_Å": 2.49, "stretching_constant_eV_per_Å2": 6.0}], "Ga's_neighbours_in_the_pure_crystal": [{"to": "4 As", "distance_Å": 2.45, "stretching_constant_eV_per_Å2": 6.1}], "principal_stiffnesses_against_moving_that_atom_alone_eV_per_Å2": {"Cr": [7.5, 9.5, 9.6], "Ga in the pure crystal": [10.0, 10.0, 10.0]}}, "PBEsol": {"no_result": "Relaxed in PBEsol, in the small supercell, its highest filled level lies only 0.09 eV below the lowest empty one of that spin. Its vibrations would then mix those levels, which force constants don't describe."}}, "agreement": "At 300 K, 1e20 of these defects per cm³ lower the mean conductivity by 61% in r²SCAN and 59% in HSE06. So the methods agree closely on the added resistivity, whose largest value is 1.19 times the smallest. Beside that of the Ga that it replaces, the guest's mean stiffness is 6% lower in r²SCAN and 11% lower in HSE06. In r²SCAN and HSE06 the change of the bonds alone scatters more than that of mass. The lowest resonance is at 0.99 THz in r²SCAN and 1.2 THz in HSE06.", "structure": {"host": {"cell_in_Å": {"r²SCAN": {"a": 5.672}, "HSE06": {"a": 5.667}, "PBEsol": {"a": 5.683}}, "sites_in_r²SCAN": [["Ga", "4a", 0.0, 0.0, 0.0], ["As", "4c", 0.25, 0.25, 0.25]], "starting_structure": "a measured one from the Crystallography Open Database"}, "the_guest's_place_in_r²SCAN_as_fractions_of_the_cell": [0.006, 0.996, 0.004], "nearby_atoms_in_r²SCAN_in_Å_from_the_guest_with_x_along_a_and_y_in_the_plane_of_a_and_b": [["Cr", 0.0, 0.0, 0.0], ["As", -1.39, 1.44, -1.44], ["As", 1.36, 1.51, 1.4], ["As", 1.36, -1.4, -1.51], ["As", -1.47, -1.42, 1.41], ["Ga", 2.77, 0.07, 2.79], ["Ga", 2.77, -2.79, -0.07], ["Ga", -0.07, -2.82, 2.82], ["Ga", 2.8, 2.87, 0.01], ["Ga", -2.83, 0.04, -2.84], ["Ga", 2.8, -0.01, -2.87], ["Ga", -2.83, 2.84, -0.04], ["Ga", -2.86, -2.82, 0.01], ["Ga", -2.86, -0.01, 2.82], ["Ga", -0.01, 2.89, 2.84], ["Ga", -0.04, 2.87, -2.87], ["Ga", -0.01, -2.84, -2.89]]}, "notes": {"on all the methods": ["These values are for this defect alone, spread at random, with no clusters or precipitates. The higher concentrations may be far more than the crystal can dissolve.", "A charged defect comes with free carriers or with other defects that balance its charge, and their own scattering is left out, as is any heat that carriers conduct. For a shallow dopant, the free carriers can scatter more than the dopant does.", "The charge's pull on the ions is included only within the supercell. In 16 tests in r²SCAN, carrying it on to 11 Å by Coulomb's law typically raised the added resistivity by about 10% (from −4 to +21%), so it's probably a little low here, unless other charges screen that pull. The rates at the lowest frequencies typically rose by half, and at most nearly threefold, while some others fell. In 56 more tests it moved the lowest resonance by over 10% in about a tenth, and at most by a factor of two.", "Scattering by the defect's spin, or by its hopping between equivalent distortions, is left out.", "Spin–orbit coupling is left out.", "In r²SCAN, the added resistivity at 1e20 per cm³ changes by 0.78% without the finest mesh of wavevectors, by relaxation times, and by 3.3% if the second neighbours' own force constants come from the strain alone.", "The pure crystal's own force constants and scattering rates were calculated once beforehand, in 113 core-hours, which the runs below leave out.", "VASP prints its BRMIX warning once in a charged cell's first, rough run, since that starts from neutral atoms' density. That one is harmless."], "on r²SCAN": ["Its highest filled level lies only 0.39 eV below the lowest empty one of that spin. The force constants are sensitive to that gap, and phonons may also scatter by exciting the electrons, which is left out."]}, "run_times": ["r²SCAN relaxation in VASP, 5 runs (64 to 216 atoms): 581 to 2,803 s each on 32 vCPUs (AMD EPYC, Intel Xeon).", "r²SCAN relaxation in VASP (64 atoms): 93 s on 16 vCPUs (AMD EPYC).", "r²SCAN force constants in VASP, 3 runs (64 atoms): 530 to 2,755 s each on 16 vCPUs (AMD EPYC).", "the change in the force constants, and the supercell's stability, 3 runs: 1 to 3 s each on 4 vCPUs (AMD EPYC, Intel Xeon).", "r²SCAN force constants in VASP, 4 runs (216 atoms): 3,815 to 4,925 s each on 32 vCPUs (AMD EPYC, Intel Xeon).", "the T-matrix, and the Boltzmann equation in phono3py, 2 runs: 354 to 428 s each on 16 vCPUs (AMD EPYC, Intel Xeon).", "the scattering's phase shifts, for any resonances, 2 runs: 82 to 95 s each on 16 vCPUs (AMD EPYC).", "HSE06 relaxation in VASP (64 atoms): 1,744 s on 16 vCPUs (AMD EPYC).", "HSE06 single point, with the orbitals' phases, in VASP (64 atoms): 578 s on 16 vCPUs (AMD EPYC).", "HSE06 force constants in VASP, 4 runs (64 atoms): 3,288 to 3,995 s each on 16 vCPUs (AMD EPYC, Intel Xeon).", "PBEsol relaxation in VASP (64 atoms): 508 s on 16 vCPUs (Intel Xeon)."]}